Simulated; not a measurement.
{"property": "how strain changes a hop's barrier", "host": "bixbyite In2O3", "formula": "In2O3", "defect": "an interstitial C", "symbol": "C_i", "method": "Plane-wave PAW DFT, in a supercell of 160 sites with one k-point away from Γ, Gaussian smearing of 0.01 eV and no symmetry, at 0 K and without vibrations, dispersion or spin–orbit coupling. The starts are the lowest form and the highest saddle of the lowest path for long-range travel that a search with elastic bands had found in r²SCAN, without strain and with an older build. r²SCAN relaxed the atoms to 0.005 eV/Å without strain, and to 0.01 at each strain of the series. The saddle, to twice those forces, came from a minimum-mode search that tested its curvature and order once but not its ends, and was mostly followed by relaxations across that mode and our own Newton steps along it. HSE06 and PBEsol each moved the atoms again, without strain. Each method has its own lattice and elastic constants, and its cutoff's middle is 570 eV in r²SCAN, 510 eV in HSE06 and 510 eV in PBEsol. Each relaxed cell was searched for lower electronic states. A strained one starts from the unstrained structure and magnetic order, so another form may come lower under strain. Dipoles come from the stress less the perfect supercell's, averaged over the defect's own symmetry. Charged formation energies have Kumagai and Oba's correction, with r²SCAN's static permittivity and its slope in the strain. Their dipoles take the band edge's own slope, in place of the program's estimated offset. A barrier is a plain difference of energies.", "known_error": "This kind missed its check against measurements. The main methods missed five measured migration volumes, all small, by 93% of their mean size on average. Only one was in a host with a gap, germanium, where r²SCAN has the right sign but over twice the size. No saddle's anisotropy was checked. A migration volume can depend on the supercell's size, mostly in oxides and Ge. In r²SCAN a larger supercell changed 13 of 77 migration volumes by over 10% and 0.5 Å³, with a median of 19% among those. Ten of them were among the 32 in oxides, and two among the five in Ge.", "definitions": "Strain and stress are positive in tension. The conventional cell's a lies along x and its b in the plane of x and y, and tensors are listed as xx, yy, zz, yz, xz and xy. The elastic dipole is minus the formation energy's slope in the strain, with the atoms' chemical potentials fixed. The relaxation volume is that energy's slope in the pressure, where 1 Å³ is 6.24 meV/GPa. It's the crystal's change of volume at a fixed number of sites. An atom's listed neighbours are only its nearest, and may leave out bonds that are over about a tenth longer. A charged defect's values depend on where its electrons go, and have the Fermi level tied to the valence band's top unless they name the conduction band. Where a strain splits either edge, dipoles and slopes take its mean. The barrier is the saddle's energy over the lowest form's, which needn't lie beside it, and leaves out the defect's formation. The migration dipole is the saddle's less the mean over the lowest form's orientations, and a positive migration volume means that pressure raises the barrier. Under biaxial strain the crystal is a film on the named plane with a free face, and under uniaxial stress a bar along the named direction with free sides, both by linear elasticity. Slopes are for the printed orientation under each equivalent plane or direction. The series takes at each sign the one that lowers the energy most, as if the defect could turn, and does so for the form and the saddle separately, so it gives the easiest copy of this hop, which needn't be enough for long-range travel. The barrier's slopes hold only while a strain splits the lowest form's orientations by less than kT.", "notes": ["Another saddle on the path lay within 0.15 eV of this one, and could become the highest under strain.", "This charge needn't be the stable one at a given Fermi level."], "host_crystal": {"space_group": "Ia-3", "a_b_c_Å": {"r²SCAN": [10.157, 10.157, 10.157], "HSE06": [10.139, 10.139, 10.139], "PBEsol": [10.161, 10.161, 10.161]}, "volume_per_atom_Å3": {"r²SCAN": 13.1, "HSE06": 13.03, "PBEsol": 13.11}, "bulk_modulus_GPa": {"r²SCAN": 169, "HSE06": 171, "PBEsol": 159}, "elastic_constants_in_r²SCAN_GPa": {"C11": 254, "C12": 127, "C44": 65}, "band_gap_eV": {"r²SCAN": 1.67, "HSE06": 2.64, "PBEsol": 1.04}, "gap_under_pressure_meV_per_GPa": {"r²SCAN": 33.7, "HSE06": 37.1, "PBEsol": 33.1}}, "lowest_form": {"charge": 4, "net_spin_μB": 0, "structure_in_r²SCAN": {"point_group_within_0.1_Å": "1", "in_words": "One C lies between the sites, with 3 O at 1.28 to 1.29 Å. The host's other largest moves are O by 0.93 Å, In by 0.45 Å, O by 0.45 Å and In by 0.43 Å.", "nearest_atoms_Å": ["C 0.00 0.00 0.00", "O 0.62 -0.95 0.58", "O -1.05 0.51 0.52", "O 0.46 0.50 -1.09", "In -0.39 2.55 -0.42", "In -0.56 -0.94 2.51"]}, "Bader_charges_and_volumes_in_r²SCAN": "C +2.35 e and 2.8 Å³; the perfect host's In +1.96 e and 12.3 Å³; the perfect host's O -1.30 e and 13.6 Å³", "elastic_dipole_eV": {"r²SCAN": [23.8, 23.8, 22.5, -1.4, -2.8, -1.9], "HSE06": [23.9, 23.8, 22.5, -1.5, -2.8, -2.0], "PBEsol": [23.1, 23.4, 22.1, -1.4, -2.8, -1.7]}, "relaxation_volume_Å3": {"r²SCAN": 22.2, "HSE06": 21.9, "PBEsol": 23.0}, "relaxation_volume_with_the_Fermi_level_at_the_conduction_band_Å3": {"r²SCAN": 43.8, "HSE06": 45.7, "PBEsol": 44.2}}, "saddle": {"charge": 4, "net_spin_μB": 0, "structure_in_r²SCAN": {"point_group_within_0.1_Å": "1", "in_words": "One C lies between the sites, with 3 O at 1.32 to 1.34 Å. One O lies between the sites, with 1 C at 1.32 Å and 2 In at 2.15 to 2.22 Å. A site of O, which in the perfect crystal has 4 neighbours at a mean 2.19 Å, is empty, with 4 In at 2.34 to 2.44 Å from its middle. The host's other largest moves are O by 0.81 Å, In by 0.69 Å, O by 0.65 Å and O by 0.37 Å.", "nearest_atoms_Å": ["O -0.26 0.09 0.32", "C 0.41 1.02 -0.33", "O 1.70 1.10 0.03", "O 0.06 1.09 -1.63", "O -0.03 2.76 0.19", "In -2.00 0.06 -0.95", "In 1.30 -0.36 1.83", "In 1.32 -2.64 -0.98", "In -1.41 -2.61 1.34", "In 1.57 3.00 -1.32"]}, "Bader_charges_and_volumes_in_r²SCAN": "C +2.11 e and 2.7 Å³; O -1.28 e and 12.2 Å³", "elastic_dipole_eV": {"r²SCAN": [24.8, 17.7, 23.6, -5.6, 0.1, 2.3], "HSE06": [25.3, 18.1, 24.0, -5.9, 0.2, 2.2], "PBEsol": [24.0, 17.4, 22.7, -5.3, 0.0, 2.3]}, "relaxation_volume_Å3": {"r²SCAN": 20.9, "HSE06": 21.1, "PBEsol": 21.5}, "relaxation_volume_with_the_Fermi_level_at_the_conduction_band_Å3": {"r²SCAN": 42.5, "HSE06": 44.8, "PBEsol": 42.7}}, "hop": {"largest_moves_between_its_ends": "O by (-0.1, 1.1, 0.2) Å and O by (0.2, -0.7, -0.4) Å", "barrier_eV": {"r²SCAN": 1.77, "HSE06": 1.81, "PBEsol": 1.58}, "migration_dipole_eV": {"r²SCAN": [1.5, -5.6, 0.4, -5.6, 0.1, 2.3], "HSE06": [2.1, -5.1, 0.8, -5.9, 0.2, 2.2], "PBEsol": [1.3, -5.4, 0.0, -5.3, 0.0, 2.3]}, "migration_volume_Å3": {"r²SCAN": -1.2, "HSE06": -0.7, "PBEsol": -1.4}, "slopes_of_the_barrier": {"meV_per_%_of_biaxial_strain": {"(0 0 1)": {"r²SCAN": 44, "HSE06": 38, "PBEsol": 40}, "(0 1 0)": {"r²SCAN": -74, "HSE06": -78, "PBEsol": -67}, "(1 0 0)": {"r²SCAN": 67, "HSE06": 64, "PBEsol": 67}}, "meV_per_%_of_strain_under_uniaxial_stress": {"[1 1 0]": {"r²SCAN": -15, "HSE06": -17, "PBEsol": -17}, "[1 -1 0]": {"r²SCAN": 45, "HSE06": 42, "PBEsol": 44}, "[1 0 -1]": {"r²SCAN": -25, "HSE06": -23, "PBEsol": -22}, "[1 0 1]": {"r²SCAN": -26, "HSE06": -30, "PBEsol": -23}, "[0 1 -1]": {"r²SCAN": -51, "HSE06": -57, "PBEsol": -48}, "[0 1 1]": {"r²SCAN": 96, "HSE06": 100, "PBEsol": 93}}}, "classical_rates_with_an_assumed_prefactor_of_1e13_per_s": {"at_400_°C": {"log10_of_hops_per_s": {"r²SCAN": -0.2, "HSE06": -0.5, "PBEsol": 1.1}, "factor_at_1_GPa_of_pressure": {"r²SCAN": 1.1, "HSE06": 1.1, "PBEsol": 1.2}, "range_of_the_methods_in_decades": 1.7}}}, "agreement_of_the_methods": "Each of the defect's volumes and slopes has 3 methods. Of the 14 that aren't close to zero, they agree on every sign, and their range is a median 8% of the largest size.", "series_in_r²SCAN": {"hydrostatic_pressure": {"volume_change_%": [-1.5, 0.0, 1.5], "pressure_GPa": [2.63, 0.0, -2.44], "lowest_form": {"mean_distance_from_C_to_its_3_nearest_O_Å": [1.281, 1.282, 1.282]}, "saddle": {"mean_distance_from_C_to_its_3_nearest_O_Å": [1.334, 1.334, 1.334]}, "barrier_eV": [1.743, 1.767, 1.781]}, "biaxial_strain_on_(0 0 1)_unless_another_is_named": {"strain_%": [-2.0, -1.0, 0.0, 1.0, 2.0], "stress_GPa": [-5.35, -2.6, 0.0, 2.47, 4.81], "volume_change_per_unit_strain": 1.0, "lowest_form": {"plane": ["(0 1 0)", "(0 1 0)", null, "(0 0 1)", "(0 0 1)"], "mean_distance_from_C_to_its_3_nearest_O_Å": [1.28, 1.281, 1.282, 1.282, 1.282]}, "saddle": {"plane": ["(1 0 0)", "(1 0 0)", null, "(0 1 0)", "(0 1 0)"], "mean_distance_from_C_to_its_3_nearest_O_Å": [1.334, 1.334, 1.334, 1.335, 1.336]}, "barrier_eV": [1.628, 1.703, 1.767, 1.702, 1.625]}, "uniaxial_stress_along_[1 1 0]_unless_another_is_named": {"strain_%": [-1.0, 0.0, 1.0], "stress_GPa": [-1.76, 0.0, 1.7], "volume_change_per_unit_strain": 0.34, "lowest_form": {"direction": ["[1 0 1]", null, "[1 0 -1]"], "mean_distance_from_C_to_its_3_nearest_O_Å": [1.282, 1.282, 1.282]}, "saddle": {"direction": ["[0 1 1]", null, "[0 1 -1]"], "mean_distance_from_C_to_its_3_nearest_O_Å": [1.334, 1.334, 1.334]}, "barrier_eV": [1.71, 1.767, 1.75]}}, "run_times": ["r²SCAN relaxation and search for lower states of the perfect supercell, in the DFT code (160 atoms): 91 s on 16 vCPUs (AMD EPYC).", "r²SCAN relaxation and search for lower states, in the DFT code (161 atoms): 83 s on 16 vCPUs (AMD EPYC).", "r²SCAN relaxations and searches for lower states under strain of the perfect supercell, in the DFT code, 8 runs (160 atoms): 135 to 301 s each on 16 vCPUs (AMD EPYC).", "r²SCAN relaxations and searches for lower states under strain, in the DFT code (161 atoms): 1,074 s on 16 vCPUs (AMD EPYC).", "r²SCAN saddle search and search for lower states, in the DFT code (161 atoms): 602 s on 16 vCPUs (AMD EPYC).", "r²SCAN saddle searches and searches for lower states under strain, in the DFT code (161 atoms): 1,011 s on 16 vCPUs (AMD EPYC).", "HSE06 relaxation and search for lower states of the perfect supercell, in the DFT code (160 atoms): 33 s on one H200.", "HSE06 relaxation and search for lower states, in the DFT code (161 atoms): 33 s on one H200.", "HSE06 saddle search and search for lower states, in the DFT code (161 atoms): 104 s on one H200.", "PBEsol relaxation and search for lower states of the perfect supercell, in the DFT code (160 atoms): 94 s on 8 vCPUs (AMD EPYC).", "PBEsol relaxation and search for lower states, in the DFT code (161 atoms): 106 s on 8 vCPUs (AMD EPYC).", "PBEsol saddle search and search for lower states, in the DFT code (161 atoms): 146 s on 8 vCPUs (AMD EPYC)."]}